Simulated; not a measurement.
{"formula": "Cu2AlCrO4", "space_group": "P-3m1", "property": "band gap and magnetic moments under pressure", "method": {"name": "r²SCAN+U (U = 1 eV on Cr), from cells of slightly less and more volume with the shape and atoms relaxed, at 0 K", "program": "dft", "known_error": "In our tests of r²SCAN on nine mostly stiff crystals without moments, the gap's dE/d ln V was on average 1.0 eV from the measured one and its dE/dP 7 meV per GPa, though a soft crystal's error per GPa can be many times that, and those tests say nothing of a magnet's slopes."}, "notes": ["The remaining notes are on the crystal's structure and ground state.", "r²SCAN binds monovalent Cu in oxides too weakly against divalent Cu and the metal, by about 0.1 eV for each Cu atom in our test against measurement. So it makes Cu₂O unstable against CuO and Cu, though the real one is stable.", "In our tests on oxides, the gap in r²SCAN with a U missed measured ones by 0.5 eV on average, and was about as often too wide as too narrow.", "r²SCAN+U can choose the wrong magnetic order, or give one to a crystal that really has none."], "caution": "The crystal's structure or ground state is in some doubt; see the notes after the results.", "structure": {"cell": {"a": 2.9, "c": 11.388}, "sites": [["Cu", "2d", "1/3", "2/3", 0.2467], ["Al", "1a", 0, 0, 0], ["Cr", "1b", 0, 0, 0.5], ["O", "2d", "1/3", "2/3", 0.0833], ["O", "2d", "1/3", "2/3", 0.4082]], "relaxed_in": "r²SCAN+U (U = 1 eV on Cr)", "starting_structure": "a calculated one from the Open Quantum Materials Database"}, "values": {"gap_slope_with_pressure_meV_per_GPa": 11.5, "gap_slope_with_log_volume_eV": -1.92, "least_direct_gap_slope_with_log_volume_eV": -1.93, "log_moment_slope_with_log_volume": 0.26, "hydrostatic_bulk_modulus_GPa": 167}, "ground_state": {"method": "r²SCAN+U", "program": "dft", "energy_above_hull_meV_per_atom": 9, "band_gap_eV": 2.31, "magnetic_order": "antiferromagnetic"}, "notes_on_the_results": {"notes": ["With 2% less and more volume (steps of 0.02 in ln V), and the shape and atoms relaxed, in the same magnetic order, the pressure changes by +3.47 and −3.22 GPa, which is a bulk modulus of 167 GPa. Each 1% of volume changes a by 0.44% and c by 0.11%.", "The r²SCAN+U gap changes by +36 meV when squeezed and by −40 meV when stretched, so dE/d ln V is −1.92 eV and dE/dP is 11.5 meV per GPa.", "The least direct gap changes by +37 meV when squeezed and by −41 meV when stretched, so its dE/d ln V is −1.93 eV and its dE/dP is 11.6 meV per GPa.", "The integral of the spin density's size, which is 0.38 μB per atom, changes by −0.53% when squeezed and by +0.51% when stretched, so d ln m/d ln V is 0.26.", "The remaining notes are on the crystal's structure and ground state.", "A non-collinear magnetic order, of which none was calculated, is likely to be lower.", "In its magnetic order, a distortion strains the crystal by up to 0.2% and shifts atoms by up to 0.02 Å, which is averaged out in the structure that is given."]}, "run_times": {"this_property": ["r²SCAN+U relaxation in a fixed cell, 7 runs (32 atoms, 120 k-points, spin-polarised): from 36 s (1 step) to 82 s (4 steps) on 16 vCPUs (AMD EPYC), summing to 6.2 min.", "r²SCAN+U single point with band energies, 3 runs (32 atoms, 120 k-points, bands at 34 k-points, spin-polarised): 26 to 32 s each on 16 vCPUs (AMD EPYC), summing to 90 s.", "Together these used 2.1 vCPU-hours."]}}